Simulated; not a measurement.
{"material": "amorphous Si₈₆C₁₄ at 2.431 g/cm³", "family": "covalent amorphous films", "design": {"base": "Si", "second": "C", "second_percent": 14, "third": null, "third_percent": 0, "fourth": null, "fourth_percent": 0, "packing": 102}, "nominal_atomic_percent": {"C": 14.0, "Si": 86.0}, "method": "One cell of this glass, which learned potentials quenched from the melt and DFT then relaxed. One cell's values scatter about the glass's. Springs hindered gas molecules from forming while it was hot, and where there is Si they also hinder any O from bonding to C or H. The density is an input. So fast a quench leaves far more dangling bonds than a real film has, and the composition may really crystallise or unmix. VASP then calculated the cells in r²SCAN+rVV10 at one k-point, without spin. A learned potential proposes how the ions follow a strain or a field, and directions in which it slides are pinned. That can leave one cell's modulus a fifth too high. The moduli are Voigt's averages, an upper bound. Neighbours are counted within 0.4 Å of the sum of their covalent radii but not across four-membered rings, and their means are over the atoms other than hydrogen. The mean bond length averages each kind of bond's median, and leaves out bonds to hydrogen. The formation energy is from the elements' crystals and molecules, with no correction. The electrons' responses are plain r²SCAN's. The spectrum is of independent electrons on a finer mesh, with the empty bands raised by HSE06's shift. The index is at 633 nm, from ε∞ in a finite field, with that spectrum's dispersion.", "check_against_measurements": {"summary": "Against measurements on deposited films, at their measured densities, this method's mean error, and its root-mean-square error in a change, were: Young's modulus 15% high and 31% (9 cases, and 4 with no value); index 31% high and 76% (10 cases, and 7 with no value); dielectric constant κ 4% low and 23% (13 cases, and 1 with no value). Over amorphous materials of all sorts, they were 1% high and 2% for 50 bond lengths, and 1% high and 13% for 53 coordination numbers. The index did no better than predicting no change. No formation energy or thermal conductivity was compared.", "properties": {"Young's modulus": {"bar": "missed, with an error in a change of 31%, against a bar of 22% and 143% for predicting no change", "least_change_taken_as_resolved": "37%"}, "dielectric constant κ": {"bar": "missed, with an error in a change of 23%, against a bar of 15% and 40% for predicting no change", "least_change_taken_as_resolved": "27%"}, "mean bond length": {"bar": "missed, with an error in a change of 2.7% among films, against a bar of 2% and 22% for predicting no change", "least_change_taken_as_resolved": "4%"}, "mean coordination number": {"bar": "missed, with an error in a change of 13% (15% among films), against a bar of 10% and 69% for predicting no change", "least_change_taken_as_resolved": "17%"}}, "failed": {"refractive index": "an error in a change of 76%, against a bar of 3.5% and 18% for predicting no change"}}, "atoms_in_the_cell": {"C": 14, "Si": 86}, "density_g_per_cm3": 2.431, "youngs_modulus_gpa": 135.715, "mean_coordination": 3.98, "mean_bond_length_angstrom": 2.248, "formation_energy_ev_per_atom": 0.278, "pressure_gpa": -1.571, "bulk_modulus_gpa": 82.174, "shear_modulus_gpa": 55.406, "hse06_gap_between_levels_at_gamma_ev": 0.599, "failures": ["It gave no response to a field. Its ε∞ was very uneven or far too large, as a level in the gap can make it, and is left out."], "structure_from_the_learned_potential": {"cubic_cell_side_angstrom": 12.084, "positions_angstrom": {"C": [[11.07, 5.421, 10.165], [10.065, 8.997, 11.364], [4.252, 4.502, 7.772], [10.173, 3.629, 7.996], [2.928, 5.494, 9.994], [3.403, 8.273, 8.686], [7.14, 5.573, 4.659], [2.693, 2.123, 9.093], [0.652, 7.594, 10.303], [2.37, 3.067, 11.909], [2.919, 9.843, 0.506], [1.006, 4.257, 8.003], [11.658, 2.364, 10.18], [1.529, 0.106, 11.214]], "Si": [[10.584, 3.394, 6.188], [4.905, 2.177, 4.955], [5.125, 0.713, 1.067], [10.776, 2.151, 11.934], [5.821, 8.116, 0.483], [0.163, 11.203, 10.179], [11.434, 11.119, 6.308], [6.113, 8.832, 6.514], [2.665, 11.226, 4.262], [3.186, 10.145, 8.701], [5.272, 7.804, 8.674], [9.769, 10.798, 10.808], [6.361, 1.872, 8.531], [10.652, 9.259, 5.158], [11.556, 6.873, 8.99], [3.489, 11.176, 1.86], [2.132, 1.218, 7.472], [10.502, 12.022, 0.509], [0.342, 11.918, 4.255], [9.834, 9.836, 3.032], [4.991, 8.396, 4.401], [0.844, 6.053, 7.36], [12.039, 11.035, 2.055], [10.35, 5.271, 4.708], [9.392, 7.299, 8.184], [1.836, 2.556, 1.585], [10.38, 4.81, 2.438], [2.26, 4.934, 11.673], [7.418, 4.472, 6.12], [4.716, 5.528, 9.325], [10.097, 1.92, 8.9], [11.991, 9.071, 11.125], [9.816, 8.387, 1.08], [7.35, 10.963, 10.176], [2.146, 4.387, 4.975], [5.754, 4.482, 11.112], [8.593, 8.408, 6.258], [3.843, 0.334, 5.934], [5.223, 11.862, 11.011], [4.677, 5.11, 2.557], [0.204, 6.059, 11.414], [0.656, 8.126, 4.447], [1.084, 11.216, 7.993], [6.007, 9.448, 2.466], [7.087, 4.355, 3.216], [7.178, 11.82, 7.997], [3.398, 3.259, 3.315], [1.152, 9.38, 0.992], [7.129, 2.178, 4.083], [5.123, 10.88, 7.244], [8.52, 6.819, 4.552], [2.925, 6.295, 1.441], [8.4, 2.489, 0.358], [2.525, 7.368, 10.08], [0.413, 5.974, 5.112], [5.334, 6.108, 4.576], [10.709, 1.33, 3.483], [1.485, 1.883, 10.553], [5.524, 3.401, 6.926], [3.028, 10.943, 11.01], [9.484, 0.279, 7.128], [8.092, 2.047, 10.161], [8.069, 8.301, 2.677], [2.684, 4.028, 8.713], [4.292, 2.646, 11.846], [6.726, 8.69, 10.447], [11.286, 6.619, 1.35], [8.881, 7.808, 10.422], [6.274, 5.828, 0.856], [3.78, 5.571, 6.279], [7.267, 1.114, 1.977], [1.608, 0.298, 1.06], [11.594, 3.983, 9.161], [2.73, 7.554, 7.085], [9.372, 5.591, 11.02], [0.902, 3.058, 6.508], [3.56, 8.104, 0.057], [1.086, 7.491, 2.289], [8.798, 4.946, 7.941], [11.608, 2.919, 1.925], [7.773, 4.311, 9.948], [4.417, 1.617, 9.767], [9.183, 1.77, 5.285], [8.412, 4.743, 1.113], [9.173, 11.947, 2.371], [2.743, 8.954, 5.126]]}}, "structure_relaxed_by_dft": {"cubic_cell_side_angstrom": 12.084, "positions_angstrom": {"C": [[11.051, 5.402, 10.164], [10.062, 8.987, 11.358], [4.249, 4.516, 7.758], [10.169, 3.598, 7.995], [2.92, 5.492, 9.99], [3.416, 8.263, 8.67], [7.089, 5.643, 4.728], [2.709, 2.122, 9.078], [0.639, 7.581, 10.282], [2.381, 3.071, 11.896], [2.928, 9.83, 0.506], [1.003, 4.237, 7.983], [11.667, 2.342, 10.192], [1.547, 0.103, 11.22]], "Si": [[10.562, 3.391, 6.17], [4.909, 2.188, 4.977], [5.128, 0.775, 1.107], [10.776, 2.149, 11.947], [5.813, 8.128, 0.447], [0.162, 11.198, 10.192], [11.493, 11.108, 6.319], [6.098, 8.846, 6.47], [2.664, 11.233, 4.265], [3.221, 10.139, 8.712], [5.295, 7.783, 8.649], [9.745, 10.804, 10.84], [6.362, 1.861, 8.543], [10.643, 9.274, 5.174], [11.537, 6.845, 8.979], [3.531, 11.189, 1.873], [2.128, 1.216, 7.469], [10.496, 12.028, 0.523], [0.332, 11.861, 4.229], [9.813, 9.84, 3.049], [4.96, 8.425, 4.343], [0.825, 6.05, 7.347], [12.066, 11.044, 1.999], [10.328, 5.302, 4.73], [9.382, 7.255, 8.163], [1.865, 2.565, 1.588], [10.375, 4.801, 2.453], [2.255, 4.937, 11.673], [7.395, 4.439, 6.102], [4.712, 5.539, 9.313], [10.099, 1.88, 8.905], [11.993, 9.057, 11.123], [9.811, 8.415, 1.107], [7.322, 10.939, 10.18], [2.136, 4.358, 4.953], [5.753, 4.503, 11.11], [8.6, 8.414, 6.28], [3.84, 0.343, 5.927], [5.241, 11.889, 11.052], [4.678, 5.148, 2.53], [0.183, 6.05, 11.409], [0.648, 8.119, 4.446], [1.125, 11.207, 8.012], [5.98, 9.488, 2.424], [7.109, 4.404, 3.296], [7.201, 11.801, 7.989], [3.438, 3.269, 3.292], [1.151, 9.368, 0.982], [7.167, 2.187, 4.188], [5.128, 10.882, 7.23], [8.489, 6.857, 4.563], [2.922, 6.305, 1.429], [8.394, 2.498, 0.364], [2.509, 7.36, 10.064], [0.418, 5.957, 5.08], [5.284, 6.155, 4.562], [10.742, 1.306, 3.487], [1.502, 1.877, 10.548], [5.514, 3.397, 6.937], [3.06, 10.939, 11.024], [9.538, 0.249, 7.131], [8.089, 2.026, 10.174], [8.05, 8.324, 2.682], [2.677, 4.035, 8.708], [4.317, 2.687, 11.842], [6.732, 8.665, 10.42], [11.257, 6.614, 1.353], [8.885, 7.799, 10.399], [6.274, 5.856, 0.835], [3.743, 5.576, 6.254], [7.284, 1.16, 2.031], [1.636, 0.313, 1.078], [11.59, 3.965, 9.162], [2.706, 7.556, 7.065], [9.36, 5.603, 11.028], [0.884, 3.034, 6.479], [3.554, 8.094, 0.037], [1.064, 7.481, 2.283], [8.784, 4.901, 7.951], [11.633, 2.92, 1.941], [7.775, 4.28, 9.982], [4.43, 1.628, 9.778], [9.24, 1.714, 5.279], [8.386, 4.75, 1.128], [9.181, 11.963, 2.373], [2.726, 8.965, 5.126]]}}, "run_times": ["melt and quenches on learned NEPs in LAMMPS, and an anneal on PET-MAD-S 1.6, 6 runs (100 atoms): 2,074 to 4,431 s each on 4 vCPUs (AMD EPYC, Intel Xeon).", "r²SCAN+rVV10 relaxation in VASP, 6 runs (100 atoms): 226 to 818 s each on 16 vCPUs (AMD EPYC, Intel Xeon).", "r²SCAN response to a field in VASP, with no result: 65 s on 16 vCPUs (AMD EPYC).", "r²SCAN+rVV10 elastic constants in VASP, 6 runs (100 atoms): 571 to 1,199 s each on 16 vCPUs (AMD EPYC, Intel Xeon).", "HSE06 levels in VASP, 4 runs (100 atoms): 91 to 153 s each on 16 vCPUs (AMD EPYC, Intel Xeon).", "r²SCAN optical spectrum in VASP, 4 runs (100 atoms): 408 to 530 s each on 16 vCPUs (AMD EPYC, Intel Xeon).", "r²SCAN response to a field in VASP, 3 runs (100 atoms): 971 to 2,398 s each on 16 vCPUs (AMD EPYC, Intel Xeon).", "r²SCAN+rVV10 force constants in VASP, 3 runs (100 atoms): 416 to 582 s each on 16 vCPUs (AMD EPYC, Intel Xeon)."]}